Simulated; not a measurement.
{"formula": "FeNi4Al5", "space_group": "P4/mmm", "property": "electric field gradients and quadrupole couplings", "method": {"name": "r²SCAN", "program": "our DFT code", "known_error": "In our tests on 74 crystals, none a known magnet or with a U, 83 quadrupole couplings lay typically 10% from the measured ones, but small ones can be far off, and in four salts with nearly degenerate d orbitals Fe's Mössbauer splittings were mostly 1.6 to 3 times too large."}, "notes": ["The gradients are for atoms at rest. Vzz is the tensor's principal value of largest size. A coupling is the size of eQVzz/h, for the isotope's tabulated quadrupole moment Q (Stone, IAEA, INDC(NDS)-0833, 2021). A site's number counts its element's sites in the structure's order.", "The gradients are those of the magnetic state, whose order, uneven filling of the orbitals or slight distortion can give a site a gradient or an asymmetry that the structure's symmetry forbids. Where it makes a site's atoms differ, the largest is given. An NQR line leaves out the hyperfine field of that order, which would split it.", "The remaining notes are on the crystal's structure and ground state.", "r²SCAN puts the magnetic metals Cr, Fe and Co too low in energy beside many of their compounds, so one that has been made can seem unstable, most of all where that element is among its competing phases.", "r²SCAN can give a metal moments that are too large, or that the real one lacks, and can choose the wrong order."], "caution": "Some of these results are doubtful; see the notes after them.", "values": {"sites": {"Fe": {"Vzz_1e21_V_per_m2": 0.56, "asymmetry": 0.5}, "Ni1": {"Vzz_1e21_V_per_m2": -0.32, "asymmetry": 0.7, "isotope": "61Ni", "quadrupole_coupling_size_MHz": 1.25, "highest_NQR_line_MHz": 0.677}, "Ni2": {"Vzz_1e21_V_per_m2": null}, "Al1": {"Vzz_1e21_V_per_m2": 0.06, "asymmetry": 0.45, "Vzz_axis": "at right angles to c", "isotope": "27Al", "quadrupole_coupling_size_MHz": 0.218, "highest_NQR_line_MHz": 0.063}, "Al2": {"Vzz_1e21_V_per_m2": -0.21, "asymmetry": 0.04, "Vzz_axis": "along c", "isotope": "27Al", "quadrupole_coupling_size_MHz": 0.758, "highest_NQR_line_MHz": 0.227}, "Al3": {"Vzz_1e21_V_per_m2": -0.11, "asymmetry": 0.55, "Vzz_axis": "at right angles to c", "isotope": "27Al", "quadrupole_coupling_size_MHz": 0.376, "highest_NQR_line_MHz": 0.107}}}, "structure": {"cell": {"a": 2.851, "c": 14.664}, "sites": [["Fe", "1a", 0, 0, 0], ["Ni", "2g", 0, 0, 0.2053], ["Ni", "2g", 0, 0, 0.4015], ["Al", "1d", 0.5, 0.5, 0.5], ["Al", "2h", 0.5, 0.5, 0.1067], ["Al", "2h", 0.5, 0.5, 0.3038]], "relaxed_in": "r²SCAN", "starting_structure": "a calculated one from the Alexandria database"}, "ground_state": {"method": "r²SCAN", "program": "our DFT code", "energy_above_hull_meV_per_atom": 23, "magnetic_order": "antiferromagnetic"}, "notes_on_the_results": {"notes": ["In 10²¹ V/m², Vzz comes out as −0.33 (asymmetry 0.81) at Ni2. That isn't given as a value, since it changes much with the k-points.", "At Al1, a coarser mesh of k-points changes the gradient by 18%.", "At Al3, a coarser mesh of k-points changes the gradient by 12%.", "By Löwdin's projections, Al1's p orbital along the axis of Vzz holds 0.83 electrons, and the two across it 0.82 each on average; Al2's p orbital along the axis of Vzz holds 0.85 electrons, and the two across it 0.82 each on average; Al3's p orbital along the axis of Vzz holds 0.82 electrons, and the two across it 0.83 each on average. These counts move charge from anions to cations, so they compare only between sites with like neighbours, and to about 0.03 electron. In our tests an imbalance of under 0.2 electron followed the gradient poorly.", "The gradient at Ni1 is less sure than the known error says. In our repeats of gradients over 0.3 × 10²¹ V/m² that passed our other checks, our DFT code's and VASP's sizes differed by over a quarter at 17 of 48 sites of Ni and 12 of 44 of Ir, against 4% of all others.", "At Fe and Ni1, a coarser mesh of k-points may change the gradient by up to a quarter, or by 0.04 × 10²¹ V/m² where it is small.", "Where the asymmetry is near 1, Vzz's sign and axis say little.", "The remaining notes are on the crystal's structure and ground state.", "In its magnetic order, a distortion strains the crystal by up to 1.4%, which is averaged out in the structure that is given."]}, "run_times": {"this_property": ["Our DFT code, r²SCAN single point with electric field gradients, 2 runs (20 atoms, spin-polarised): 56 s (360 k-points) and 2.3 min (864 k-points) on 16 vCPUs (AMD EPYC).", "Our DFT code, r²SCAN single point (20 atoms, 360 k-points, spin-polarised): 67 s on 16 vCPUs (AMD EPYC).", "Together these used 70 vCPU-minutes."]}}